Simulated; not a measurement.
{"formula": "CrNi9Al2", "space_group": "P4/mmm", "property": "orbital make-up of the electronic states", "method": {"name": "r²SCAN, with Löwdin's projections of the states", "program": "our DFT code", "known_error": "In our tests on 61 crystals, our DFT code and VASP agreed within 0.05 eV on a centre and 1 point on a share nine times in ten, but another choice of orbitals often changes a share by 10 to 60% of itself, and typically moves a centre by 0.1 eV, or by 0.3 for an early metal's d and 0.7 for a metal's p."}, "notes": ["Our DFT code projects the states on free atoms' orbitals, made orthogonal by Löwdin's method, and our own script averages over energy, so counts and shares are approximate.", "A shell's centre is the mean energy of the middle 80% of its filled states, over all its element's atoms, and its marks are the means around their 10% and 90% points. Its count includes its share of the bonds, so a formally empty shell has one too.", "Energies are from the Fermi level, and states are counted down to −12 eV, or −17 for Cr 3d and Al 3p. A shell may have gaps between its marks, so its centre is a mean and needn't be a level. Weight in a distant band can pull a mark far out, and the centre too.", "Densities of states are of both spins, and are converged to about 5%, except beside narrow peaks and in dips. Those at the Fermi level are averaged over about 0.1 eV, so beside a steep edge they take in its tail.", "The rest of the states lies in shells that aren't named, such as most elements' outer s, or in no orbital, as between the atoms. Most metals' empty p shells aren't projected on, so their neighbours' counts and shares take in part of that weight.", "The remaining notes are on the crystal's structure and ground state.", "r²SCAN puts the magnetic metals Cr, Fe and Co too low in energy beside many of their compounds, so one that has been made can seem unstable, most of all where that element is among its competing phases.", "r²SCAN can give a metal moments that are too large, or that the real one lacks, and can choose the wrong order."], "values": {"filled_shells": {"Cr 3d": {"electrons_per_atom": 5.1, "centre_eV": -2.59, "lower_mark_eV": -4.7, "upper_mark_eV": -0.5}, "Ni 3d": {"electrons_per_atom": 8.8, "centre_eV": -2.12, "lower_mark_eV": -3.9, "upper_mark_eV": -0.7}, "Al 3p": {"electrons_per_atom": 2.4, "centre_eV": -4.4, "lower_mark_eV": -7.4, "upper_mark_eV": -1.8}}, "states_at_the_fermi_level_per_eV_per_atom": 0.74, "mean_states_per_eV_per_atom_in_ranges_from_the_fermi_level": {"−1.5 to 0 eV": 1.72, "−0.3 to 0 eV": 0.73, "0 to 0.3 eV": 0.75, "0 to 1.5 eV": 0.57}, "shares_at_the_fermi_level_percent": {"Ni 3d": 82, "Cr 3d": 11, "Al 3p": 2, "the rest": 5}, "states_at_the_fermi_level_per_eV_per_atom_of_its_element": {"Cr 3d": 0.95, "Ni 3d": 0.81, "Al 3p": 0.099}}, "structure": {"cell": {"a": 3.523, "c": 10.562}, "sites": [["Cr", "1a", 0, 0, 0], ["Ni", "1c", 0.5, 0.5, 0], ["Ni", "2e", 0, 0.5, 0.5], ["Ni", "2h", 0.5, 0.5, 0.3333], ["Ni", "4i", 0, 0.5, 0.1654], ["Al", "2g", 0, 0, 0.3346]], "relaxed_in": "r²SCAN", "starting_structure": "a calculated one, made by putting other elements into a structure from the Materials Project or the Crystallography Open Database and relaxing it with the learned potential PET-OMat"}, "ground_state": {"method": "r²SCAN", "program": "our DFT code", "energy_above_hull_meV_per_atom": 4, "magnetic_order": "ferrimagnetic"}, "notes_on_the_results": {"notes": ["Within 1.5 eV of the Fermi level the density of states, per eV and atom and averaged over about 0.1 eV, is highest (2.58) at −1.00 eV. Within 1.5 eV of the Fermi level it is lowest (0.46) at +0.90 eV."]}, "run_times": {"this_property": ["Our DFT code, r²SCAN single point with density of states (12 atoms, 400 k-points, 2,527-point k-mesh for the density of states, spin-polarised): 64 s on 16 vCPUs (AMD EPYC)."]}}